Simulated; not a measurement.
{"formula": "Ir6Sn5B2", "space_group": "P-62m", "property": "Raman spectrum", "method": {"name": "harmonic modes at Γ, from force constants by perturbation theory in r²SCAN", "program": "The DFT code, with our own scripts for the modes and their symmetries", "known_error": "In our tests on 8 metals, half of 23 measured Raman lines were met within 2.1%, but three were 13 to 15% off."}, "notes": ["Only a few kinds of bond are examined in naming a mode's motion, so it may also stretch others.", "The lines' areas aren't calculated.", "The k-points can move a metal's low modes far: in our tests a denser mesh raised one by half in one metal, and made a large imaginary one real in another.", "The values leave out spin–orbit coupling."], "caution": "Some of these results are doubtful; see the notes after them.", "structure": {"cell": {"a": 6.645, "c": 5.611}, "sites": [["Ir", "6i", 0.2536, 0, 0.2456], ["Sn", "2c", "1/3", "2/3", 0], ["Sn", "3g", 0.597, 0, 0.5], ["B", "1a", 0, 0, 0], ["B", "1b", 0, 0, 0.5]], "relaxed_in": "r²SCAN", "starting_structure": "a measured one from the Crystallography Open Database"}, "values": {"lines_allowed_by_symmetry": 15, "strongest_line_cm-1": null, "strongest_line_percent_of_area": null, "strongest_line_efficiency_1e-9_per_cm_per_sr": null, "total_efficiency_1e-9_per_cm_per_sr": null, "lines": [{"frequency_cm-1": 53, "symmetry": "E″", "kinetic_energy_and_motion": "Ir 99%"}, {"frequency_cm-1": 85, "symmetry": "E″", "kinetic_energy_and_motion": "Ir 91%"}, {"frequency_cm-1": 95, "symmetry": "E″", "kinetic_energy_and_motion": "Ir 55%, Sn 45%"}, {"frequency_cm-1": 113, "symmetry": "E′", "kinetic_energy_and_motion": "Sn 78%, Ir 21%"}, {"frequency_cm-1": 127, "symmetry": "E′", "kinetic_energy_and_motion": "Sn 93%"}, {"frequency_cm-1": 130, "symmetry": "E′", "kinetic_energy_and_motion": "Sn 76%, Ir 23%"}, {"frequency_cm-1": 150, "symmetry": "A1′", "kinetic_energy_and_motion": "Ir 65%, Sn 35%"}, {"frequency_cm-1": 152, "symmetry": "E″", "kinetic_energy_and_motion": "Ir 55%, Sn 45%"}, {"frequency_cm-1": 156, "symmetry": "E′", "kinetic_energy_and_motion": "Ir 71%, Sn 29%"}, {"frequency_cm-1": 185, "symmetry": "E′", "kinetic_energy_and_motion": "Ir 76%, Sn 22%"}, {"frequency_cm-1": 203, "symmetry": "A1′", "kinetic_energy_and_motion": "Ir 79%, Sn 21%"}, {"frequency_cm-1": 221, "symmetry": "A1′", "kinetic_energy_and_motion": "Ir 56%, Sn 44%"}, {"frequency_cm-1": 222, "symmetry": "E′", "kinetic_energy_and_motion": "Sn 66%, Ir 33%"}, {"frequency_cm-1": 469, "symmetry": "E′", "kinetic_energy_and_motion": "B 97%; stretches Ir–B"}, {"frequency_cm-1": 554, "symmetry": "E′", "kinetic_energy_and_motion": "B 97%; stretches Ir–B"}], "optical_modes_by_where_symmetry_allows_them": {"Raman": "3A1′ + 4E″", "infrared": "5A2″", "Raman and infrared": "8E′", "neither Raman nor infrared": "2A1″ + 2A2′"}}, "ground_state": {"method": "r²SCAN", "program": "dft", "energy_above_hull_meV_per_atom": 0, "magnetic_order": "none"}, "notes_on_the_results": {"notes": ["In r²SCAN the crystal has no gap, so any laser would be in resonance.", "A separate calculation of its harmonic spectrum, by frozen waves, found no imaginary mode at its own wavevectors."]}, "run_times": {"this_property": ["r²SCAN DFPT Γ-point phonons with their ground state (13 atoms, 576 k-points): 36 min on 16 vCPUs (AMD EPYC)."]}}